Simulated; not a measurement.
{"formula": "BiSnBS4", "space_group": "P2_1", "property": "Seebeck coefficient against doping and temperature", "of": {"carriers": "holes"}, "method": {"name": "Boltzmann equation at a constant relaxation time, on HSE06's bands with spin–orbit coupling, as our own script fitted them to its levels and r²SCAN's", "program": "The DFT code and BoltzTraP2 26.3.1", "known_error": "In our only tests with gaps over 1 eV in r²SCAN, on three oxides and TiCoSb, whose gaps reach 2.2 eV, it fell short of all 14 measured coefficients, typically by a third. Our checks add no k-points between the lines that a note describes, so a value can occasionally be off by several times what they show, above all where many bands cross near an edge, as in a supercell."}, "notes": ["Each mass is that of one parabolic band with as many holes and the same conductivity or Seebeck coefficient.", "The values without an axis are for grains of all orientations side by side. In so low a symmetry the axes are the conductivity's principal ones, which are found anew at each doping and temperature.", "While one sign of carrier conducts, the coefficient depends on how the relaxation time changes with energy, and not on its length. The second set of values has scattering in proportion to the density of states, which in doped crystals missed measurements by more, nearly always falling short, and sometimes had the wrong sign.", "The highest power factor is sought among the dopings of 10¹⁷ to 10²¹ per cm³ that give the coefficient the carriers' own sign, and leave the Fermi level within 0.5 eV of the gap.", "Doping only moves the Fermi level in the static crystal's bands, which is crude at 10²¹ per cm³. Phonon drag and polarons are left out, and whether the crystal can be so doped or so heated isn't calculated.", "The remaining notes are on the crystal's structure and ground state.", "Without spin–orbit coupling, the gap in r²SCAN+rVV10 of a compound of Pb, Bi or Po can be far wider than the real one, as it is in PbTe and Bi₂Te₃.", "With spin–orbit coupling a gap in r²SCAN+rVV10 is usually too narrow, so it needn't be nearer the real one than the gap without."], "values": {"net_doping_per_cm3": [1e+18, 1e+19, 1e+20, 1e+21], "seebeck_coefficient_microvolt_per_K": {"300 K": [571, 373, 180, 35], "600 K": [640, 442, 245, 69], "900 K": [679, 480, 283, 97]}, "seebeck_coefficient_with_scattering_by_density_of_states_microvolt_per_K": {"300 K": [547, 349, 157, 30], "600 K": [619, 421, 226, 55], "900 K": [658, 460, 263, 75]}, "seebeck_coefficient_by_axis_microvolt_per_K": {"best conducting": {"300 K": [571, 373, 180, 36], "600 K": [642, 443, 247, 70], "900 K": [680, 482, 284, 98]}, "second": {"300 K": [580, 382, 188, 38], "600 K": [649, 451, 254, 70], "900 K": [685, 486, 288, 94]}, "third": {"300 K": [554, 355, 155, 4], "600 K": [601, 402, 203, 41], "900 K": [641, 443, 246, 101]}}, "conductivity_over_relaxation_time_1e18_per_ohm_m_s": {"300 K": [0.022, 0.22, 2.2, 19], "600 K": [0.021, 0.21, 2.1, 18], "900 K": [0.02, 0.2, 1.9, 17]}, "conductivity_over_relaxation_time_by_axis_1e18_per_ohm_m_s": {"best conducting": {"300 K": [0.045, 0.45, 4.5, 40], "600 K": [0.043, 0.43, 4.3, 39], "900 K": [0.041, 0.41, 4.1, 37]}, "second": {"300 K": [0.014, 0.14, 1.4, 14], "600 K": [0.014, 0.14, 1.4, 14], "900 K": [0.014, 0.14, 1.4, 13]}, "third": {"300 K": [0.0065, 0.065, 0.62, 2.1], "600 K": [0.005, 0.049, 0.46, 2.2], "900 K": [0.0039, 0.039, 0.37, 2.3]}}, "undoped_seebeck_coefficient_microvolt_per_K": {"900 K": null}, "undoped_seebeck_coefficient_with_scattering_by_density_of_states_microvolt_per_K": {"900 K": 728}, "undoped_seebeck_coefficient_by_axis_microvolt_per_K": {"best conducting": {"900 K": 815}, "second": {"900 K": -454}, "third": {"900 K": -471}}, "undoped_conductivity_over_relaxation_time_1e18_per_ohm_m_s": {"900 K": 0.00012}, "undoped_conductivity_over_relaxation_time_by_axis_1e18_per_ohm_m_s": {"best conducting": {"900 K": 0.00017}, "second": {"900 K": 0.00015}, "third": {"900 K": 4.4e-05}}, "undoped_carriers_of_each_sign_per_cm3": {"900 K": 3600000000000000.0}, "fermi_level_below_the_valence_band_top_eV": {"300 K": [-0.11, -0.05, 0.02, 0.21], "600 K": [-0.27, -0.15, -0.02, 0.21], "900 K": [-0.45, -0.27, -0.08, 0.2]}, "conductivity_mass_in_electron_masses": {"300 K": [1.3, 1.3, 1.3, 1.5], "600 K": [1.4, 1.4, 1.4, 1.6], "900 K": [1.4, 1.4, 1.4, 1.6]}, "seebeck_mass_in_electron_masses": {"300 K": [1.8, 1.8, 1.7, 1.2], "600 K": [1.6, 1.6, 1.5, 1.2], "900 K": [1.4, 1.4, 1.4, 1.2]}, "highest_power_factor_over_relaxation_time_1e10_W_per_m_K2_s": {"300 K": 7.1, "600 K": 14, "900 K": 21}, "doping_at_that_power_factor_per_cm3": {"300 K": 1e+20, "600 K": 3e+20, "900 K": 4e+20}, "seebeck_coefficient_at_that_power_factor_microvolt_per_K": {"300 K": 158, "600 K": 166, "900 K": 170}, "gap_of_these_bands_eV": 1.85}, "structure": {"cell": {"a": 5.979, "b": 6.267, "c": 9.124, "beta": 107.63}, "sites": [["Bi", "2a", 0.1919, 0, 0.355], ["Sn", "2a", 0.2301, 0.0724, 0.9426], ["B", "2a", 0.3468, 0.4963, 0.3032], ["S", "2a", 0.0651, 0.4929, 0.3398], ["S", "2a", 0.0967, 0.4801, 0.9218], ["S", "2a", 0.4931, 0.251, 0.2826], ["S", "2a", 0.5035, 0.7403, 0.2988]], "relaxed_in": "r²SCAN+rVV10", "starting_structure": "a guess, made by putting other elements into another crystal's structure, and relaxing or resizing it with learned potentials"}, "ground_state": {"method": "r²SCAN+rVV10", "program": "dft", "energy_above_hull_meV_per_atom": 0, "magnetic_order": "none"}, "notes_on_the_results": {"notes": ["The bands are r²SCAN's, corrected by a fit to HSE06's own levels at 37 k-points. Near the edges the fit misses a point that is left out of it by about 2 meV, on average.", "The bands have a gap of 1.85 eV, against a gap of 1.50 eV in r²SCAN with spin–orbit coupling.", "Within 0.3 eV of their top, the valence bands have maxima at the zone-boundary point k = (0.5, 0, −0.5) (one valley). Here k is in the reciprocal axes of the conventional cell. Valleys with a barrier of under 15 meV between them count as one. Where two bands cross, the interpolation can make the crossing look like a valley.", "The sums count the calculated bands' states within 1.2 eV of the band edges, with BoltzTraP2's limit on the Fermi function's argument (fd._FD_XMAX) set to 60. For the second set, our script finds the mean squared velocity at each energy in bins of 0.005 meV, on up to eight randomly shifted k-meshes.", "BoltzTraP2 interpolated the bands from 3,616 k-points that symmetry leaves distinct, and misses further points near the edges by about 1 meV. The crystal's lattice planes lie up to 8.7 Å apart, so each k-point near a band edge was put on a line of 16 across the zone, at right angles to those planes. As a check, the sums were repeated with lines of half as many, and with a Fourier series that is smoother from one line to the next, each time with other random shifts. That changes the given tables of Seebeck coefficients and conductivities by 5% or less, with a coefficient's size taken as at least 86 μV/K and at most 500. Any that it changes by over 5%, or doesn't give, is null, as is an axis's coefficient wherever its conductivity is. So is any mass or power factor that rests on one, or itself changes by over 10%, or whose best doping isn't settled.", "The undoped values hang on the gap, and the coefficient above all on the assumption that electrons and holes have the same relaxation time. At 900 K they hold only for a perfect crystal, since a real one's defects can outnumber so few carriers. At 300 and 600 K so few carriers cross the gap that they aren't given."]}, "run_times": {"this_property": ["r²SCAN single point, 2 runs (14 atoms): 10 s (30 k-points) and 26 s (120 k-points) on 4 vCPUs (AMD EPYC).", "r²SCAN single point with band energies (14 atoms, 30 k-points, bands at 100 k-points): 16 s on 16 vCPUs (AMD EPYC).", "r²SCAN single point with band energies, 2 runs (14 atoms, 30 k-points): 22 s (bands at 35 k-points) and 26 s (bands at 40 k-points) on 4 vCPUs (AMD EPYC).", "r²SCAN+SOC single point with band energies, 8 runs (14 atoms, 30 k-points): from 14 s (bands at 5 k-points) to 70 s (bands at 115 k-points) on 16 vCPUs (AMD EPYC), summing to 5.5 min.", "Gaussian-process model of a hybrid's correction to the bands, 3 runs: 2 to 4 s each on 4 vCPUs (AMD EPYC), summing to 9 s.", "HSE06+SOC single point with band energies, 2 runs (14 atoms, 12 k-points, light settings): 3.5 min (bands at 18 k-points) and 3.5 min (bands at 13 k-points) on 16 vCPUs (AMD EPYC).", "r²SCAN+SOC single point with band energies, 26 runs (14 atoms, 30 k-points): from 77 s to 7.6 min (both of those: bands at 121 k-points) on 16 vCPUs (Intel Xeon), summing to 78 min.", "BoltzTraP2, band interpolation and Boltzmann transport (14 atoms, 18 bands, 3,616 irreducible k-points): 4.0 min on 16 vCPUs (AMD EPYC).", "BoltzTraP2, band interpolation and Boltzmann transport, 2 runs (14 atoms, 18 bands): 80 s (1,816 irreducible k-points) and 1.8 min (3,616 irreducible k-points) on 4 vCPUs (AMD EPYC).", "BoltzTraP2, band interpolation and search for valleys (14 atoms, 18 bands, 465 irreducible k-points): 20 s on 4 vCPUs (AMD EPYC).", "Together these used 25 vCPU-hours."]}}